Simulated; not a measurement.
{"formula": "As4S4", "space_group": "C2/c", "property": "band gap under pressure", "method": {"name": "r²SCAN+rVV10, from cells of slightly less and more volume with the shape and atoms relaxed, at 0 K", "program": "dft", "known_error": "In our tests of r²SCAN on nine mostly stiff crystals without moments, the gap's dE/d ln V was on average 1.0 eV from the measured one and its dE/dP 7 meV per GPa, though a soft crystal's error per GPa can be many times that."}, "notes": ["Its molecules, chains or layers are only weakly bound to one another, so the modulus, and any slope per GPa, is rough."], "caution": "Some of these results are doubtful; see the notes after them.", "values": {"gap_slope_with_pressure_meV_per_GPa": -205, "gap_slope_with_log_volume_eV": 2.73, "least_direct_gap_slope_with_log_volume_eV": 2.69, "hydrostatic_bulk_modulus_GPa": 13.3}, "measured": ["Measured: bulk modulus 10.9 GPa (single crystal, high-pressure single-crystal X-ray diffraction)."], "structure": {"cell": {"a": 9.956, "b": 9.287, "c": 8.893, "beta": 102.72}, "sites": [["As", "8f", 0.0027, 0.2048, 0.4462], ["As", "8f", 0.1622, 0.4038, 0.3735], ["S", "4e", 0, 0.0528, 0.25], ["S", "4e", 0, 0.5564, 0.25], ["S", "8f", 0.2015, 0.3047, 0.1587]], "relaxed_in": "r²SCAN+rVV10", "starting_structure": "a measured one from the Crystallography Open Database"}, "ground_state": {"method": "r²SCAN+rVV10", "program": "dft", "energy_above_hull_meV_per_atom": 0, "band_gap_eV": 1.86, "magnetic_order": "none"}, "notes_on_the_results": {"notes": ["With 2% less and more volume (steps of 0.02 in ln V), and the shape and atoms relaxed, the pressure changes by +0.29 and −0.24 GPa, which is a bulk modulus of 13.3 GPa. Each 1% of volume changes a by 0.34%, b by 0.38% and c by 0.25%, and the angles too.", "The r²SCAN+rVV10 gap changes by −55 meV when squeezed and by +54 meV when stretched, so dE/d ln V is 2.73 eV and dE/dP is −204.9 meV per GPa.", "The least direct gap changes by −54 meV when squeezed and by +54 meV when stretched, so its dE/d ln V is 2.69 eV and its dE/dP is −201.7 meV per GPa.", "Its elastic constants didn't settle whether the structure is mechanically stable, and these results are for it with its symmetry kept.", "The remaining notes are on the crystal's structure and ground state.", "In our tests on crystals of molecules, so narrow a gap in r²SCAN+rVV10 was typically 25 to 40% narrower than HSE06's, which may itself be too narrow."]}, "run_times": {"this_property": ["r²SCAN+rVV10 relaxation in a fixed cell, 9 runs (16 atoms, 120 k-points): from 11 s (3 steps) to 68 s (5 steps) on 16 vCPUs, summing to 5.7 min.", "r²SCAN+rVV10 single point with band energies, 3 runs (16 atoms): from 9 s (24 k-points, bands at 38 k-points) to 14 s (30 k-points, bands at 38 k-points) on 16 vCPUs (Intel Xeon), summing to 35 s.", "Together these used 1.7 vCPU-hours."]}}